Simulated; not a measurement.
{"formula": "C20H20AsF6O4S12", "space_group": "P-1", "property": "orbital make-up of the electronic states", "method": {"name": "r²SCAN+rVV10, with Löwdin's projections of the states", "program": "our DFT code", "known_error": "In our tests on 61 crystals, our DFT code and VASP agreed within 0.05 eV on a centre and 1 point on a share nine times in ten, but another choice of orbitals often changes a share by 10 to 60% of itself, and typically moves a centre by 0.1 eV, or by 0.3 for an early metal's d and 0.7 for a metal's p."}, "notes": ["Our DFT code projects the states on free atoms' orbitals, made orthogonal by Löwdin's method, and our own script averages over energy, so counts and shares are approximate.", "A shell's centre is the mean energy of the middle 80% of its filled states, over all its element's atoms, and its marks are the means around their 10% and 90% points. Its count includes its share of the bonds, so a formally empty shell has one too.", "Energies are from the Fermi level, and states are counted down to −12 eV, or −17 for As 4s. A shell may have gaps between its marks, so its centre is a mean and needn't be a level. Weight in a distant band can pull a mark far out, and the centre too.", "Densities of states are of both spins, and are converged to about 5%, except beside narrow peaks and in dips. Those at the Fermi level are averaged over about 0.1 eV, so beside a steep edge they take in its tail.", "The rest of the states lies in shells that aren't named, such as most elements' outer s, or in no orbital, as between the atoms."], "caution": "Some of these results are doubtful; see the notes after them.", "values": {"filled_shells": {"C 2p": {"electrons_per_atom": 2.5, "centre_eV": -6.65, "lower_mark_eV": -9.6, "upper_mark_eV": -3.3}, "H 1s": {"electrons_per_atom": 0.6, "centre_eV": -6.8, "lower_mark_eV": -10.6, "upper_mark_eV": -3.5}, "As 4s": {"electrons_per_atom": 0.6, "centre_eV": -12.78, "lower_mark_eV": -12.8, "upper_mark_eV": -12.7}, "As 4p": {"electrons_per_atom": 0.9, "centre_eV": -8.99, "lower_mark_eV": -9.1, "upper_mark_eV": -8.3}, "O 2p": {"electrons_per_atom": 4.2, "centre_eV": -5.31, "lower_mark_eV": -9.1, "upper_mark_eV": -2.2}, "S 3p": {"electrons_per_atom": 3.8, "centre_eV": -4.57, "lower_mark_eV": -8.5, "upper_mark_eV": -1.6}, "F 2p": {"electrons_per_atom": 5.4, "centre_eV": -6.05, "lower_mark_eV": -8.6, "upper_mark_eV": -4.7}}, "states_at_the_fermi_level_per_eV_per_atom": 0.081, "mean_states_per_eV_per_atom_in_ranges_from_the_fermi_level": {"−1.5 to 0 eV": 0.053, "−0.3 to 0 eV": 0.12, "0 to 0.3 eV": 0.053, "0 to 1.5 eV": 0.011}, "shares_at_the_fermi_level_percent": {"S 3p": 62, "C 2p": 33, "H 1s": 1, "the rest": 3}, "states_at_the_fermi_level_per_eV_per_atom_of_its_element": {"C 2p": 0.085, "H 1s": 0.002, "As 4s": 0.0, "As 4p": 0.0, "O 2p": 0.005, "S 3p": 0.26, "F 2p": 0.0}}, "structure": {"cell": {"a": 5.507, "b": 9.371, "c": 15.672, "alpha": 102.8, "beta": 98.07, "gamma": 107.39}, "sites": [["C", "2i", 0.2796, 0.5978, 0.0942], ["C", "2i", 0.3321, 0.4332, 0.1801], ["C", "2i", 0.3911, 0.9365, 0.2643], ["C", "2i", 0.3584, 0.3606, 0.6387], ["C", "2i", 0.4204, 0.9193, 0.7492], ["C", "2i", 0.3772, 0.5196, 0.8199], ["C", "2i", 0.4111, 0.5323, 0.3604], ["C", "2i", 0.4319, 0.3406, 0.9004], ["C", "2i", 0.4852, 0.2537, 0.492], ["C", "2i", 0.4855, 0.1665, 0.4096], ["H", "2i", 0.1856, 0.4958, 0.0361], ["H", "2i", 0.1886, 0.6847, 0.089], ["H", "2i", 0.2325, 0.3309, 0.122], ["H", "2i", 0.2403, 0.8718, 0.2033], ["H", "2i", 0.2749, 0.9463, 0.7843], ["H", "2i", 0.334, 0.2372, 0.8431], ["H", "2i", 0.3139, 0.6206, 0.8274], ["H", "2i", 0.4886, 0.8602, 0.2852], ["H", "2i", 0.3905, 0.3119, 0.9616], ["H", "2i", 0.5241, 0.861, 0.7859], ["As", "1a", 0, 0, 0], ["O", "2i", 0.2348, 0.554, 0.1745], ["O", "2i", 0.3222, 0.4593, 0.8915], ["S", "2i", 0.1596, 0.375, 0.7142], ["S", "2i", 0.2493, 0.3624, 0.2739], ["S", "2i", 0.2248, 0.9981, 0.3502], ["S", "2i", 0.2437, 0.191, 0.5496], ["S", "2i", 0.2482, 0.7879, 0.6391], ["S", "2i", 0.2618, 0.5744, 0.4491], ["F", "2i", 0.0694, 0.832, 0.0052], ["F", "2i", 0.0238, 0.9659, 0.8878], ["F", "2i", 0.3304, 0.1095, 0.0348]], "relaxed_in": "r²SCAN+rVV10", "starting_structure": "a measured one from the Crystallography Open Database"}, "ground_state": {"method": "r²SCAN+rVV10", "program": "our DFT code", "energy_above_hull_meV_per_atom": 246, "magnetic_order": "none"}, "notes_on_the_results": {"notes": ["What a shell has below the lowest energy that is counted, as in the 2s bands of N, O and F, is left out, so its count can be short. That limit may run through a band here, so the marks and centres of H 1s may depend on it.", "Within 1.5 eV of the Fermi level the density of states, per eV and atom and averaged over about 0.1 eV, is highest (0.17) at −1.40 eV. It stays above half of that from −2.53 to −1.27 eV, which reaches beyond those 1.5 eV. Within 1.5 eV of the Fermi level it is lowest (0.000) at +1.10 eV.", "The remaining notes are on the crystal's structure and ground state.", "Its volume ends 7% smaller than in the measured structure from which it began. The calculation leaves out thermal and zero-point expansion.", "The ground state's Fermi level lies about 0.4 eV above a gap of about 0.9 eV, with 3 electrons between them for every 63 atoms, and about 0.2 eV below a gap of about 1.8 eV, with 1 hole between them for every 63 atoms. A functional without exact exchange, or a high symmetry, can spread out a carrier that the real crystal traps."]}, "run_times": {"this_property": ["Our DFT code, r²SCAN+rVV10 single point with density of states (63 atoms, 84 k-points, 520-point k-mesh for the density of states): 3.3 min on 16 vCPUs (AMD EPYC)."]}}